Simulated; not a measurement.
{"formula": "Ba3Si2B6O16", "space_group": "P-1", "property": "point defect", "of": {"defect": "interstitial H"}, "method": {"name": "HSE06 supercell at one k-point, with the atoms held where r²SCAN left them after a search in PBEsol, and corrected for its size", "program": "VASP 6.6.1, with our DFT code for the band gap and the permittivities, and pydefect 0.10.1 for the correction", "known_error": "Hydrogen's levels were 0.09 eV from measured ones on average in eight semiconductors, though in wide gaps it came out deep where a shallow state is also seen."}, "notes": ["Charges from +1 to −1 were calculated, in a supercell of 108 atoms whose images lie 10.6 Å apart. There, at one mean-value k-point, away from Γ, VASP relaxed ten defect structures with PBEsol, and then, with r²SCAN, the best at each charge that the defect held. A relaxation stops, often at its first step in the second functional, once it is predicted to gain under 4 meV more in the first or 8 meV in the second, and that gain is counted. One that runs out of steps may have up to 50 meV left. The size correction (after Kumagai and Oba) uses a static permittivity of 7.6 to 8.7 by axis.", "Only its likeliest places were calculated, so a lower one may have been missed. Only the nearest neighbours are listed, so longer bonds may be left out.", "The remaining notes are on the crystal's structure and ground state.", "The gap in r²SCAN is typically 20 to 30% too narrow, by our tests."], "caution": "Some of these results are doubtful; see the notes after them.", "values": {"host_band_gap_eV": 7.37, "stable_charges": [1, -1], "transition_levels": [{"charges": "+1/-1", "above_valence_band_eV": 4.07, "below_conduction_band_eV": 3.3}]}, "structure": {"cell": {"a": 5.032, "b": 7.572, "c": 8.547, "alpha": 77.17, "beta": 77.73, "gamma": 87.36}, "sites": [["Ba", "1a", 0, 0, 0], ["Ba", "2i", 0.1211, 0.5798, 0.7341], ["Si", "2i", 0.2589, 0.1738, 0.5595], ["B", "2i", 0.3167, 0.7597, 0.296], ["B", "2i", 0.469, 0.3047, 0.9755], ["B", "2i", 0.4787, 0.0916, 0.253], ["O", "2i", 0.0287, 0.7267, 0.3888], ["O", "2i", 0.2003, 0.3242, 0.9943], ["O", "2i", 0.2786, 0.972, 0.6724], ["O", "2i", 0.2847, 0.1783, 0.3665], ["O", "2i", 0.3551, 0.6391, 0.1784], ["O", "2i", 0.3655, 0.9451, 0.2048], ["O", "2i", 0.4041, 0.7715, 0.8954], ["O", "2i", 0.4987, 0.7057, 0.4147]], "relaxed_in": "r²SCAN", "starting_structure": "a measured one from the Crystallography Open Database"}, "ground_state": {"method": "r²SCAN", "program": "our DFT code", "energy_above_hull_meV_per_atom": 0, "magnetic_order": "none"}, "notes_on_the_results": {"notes": ["VASP then ran HSE06 on three of the defect's structures and on the perfect cell, with the atoms held. Those are the states that were stable in r²SCAN or might become so, and the hybrid hasn't tested any other charge. The valence-band top is the perfect cell's highest level, moved by r²SCAN's step from its k-point to the true top, and the gap of 7.4 eV is HSE06's by our DFT code.", "As the Fermi level rises through the gap, the defect's charge goes from +1 to −1. (+1/−1) lies 4.07 eV above the valence-band top and 3.30 eV below the conduction-band bottom. It takes more than one electron at once (negative U), and there the charge 0 lies 1.38 eV higher.", "Counting from the valence-band top, the study from r²SCAN's energies, in the same gap, has (+1/−1) at 4.07 eV.", "At a charge of +1, it has 1 O at 0.98 Å. At a charge of −1, it has 1 B at 1.23 Å.", "HSE06 often makes so wide a gap too narrow, by a few tenths of an eV or, in the widest, by over 2 eV, so levels may lie further from one edge or both than is given, and one just inside the true gap may be missed."]}, "run_times": {"this_property": ["Our DFT code, r²SCAN single point (27 atoms, 36 k-points): 5 s on 16 vCPUs (AMD EPYC).", "Our DFT code, HSE06 single point with band energies (27 atoms, 24 k-points, bands at 3 k-points): 3.8 min on 16 vCPUs (Intel Xeon).", "Our DFT code, r²SCAN single point with band energies (27 atoms, 72 k-points, bands at 4 k-points): 12 s on 16 vCPUs (Intel Xeon).", "Our DFT code, r²SCAN DFPT Γ-point phonons, permittivity and Born charges with their ground state (27 atoms, 36 k-points, further k-points of its own for the field's response): 5 s on one H100 GPU.", "pydefect, finite-size charge corrections, 12 runs: 2 to 3 s each on 4 vCPUs, summing to 25 s.", "Its runs, timed or not, include those on the perfect crystal, and the semilocal search for the defect's structures."]}}